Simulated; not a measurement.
{"formula": "SrLaAgS3", "space_group": "Pnma", "property": "electric field gradients and quadrupole couplings", "method": {"name": "r²SCAN+rVV10", "program": "dft", "known_error": "In our tests on 74 crystals, 83 quadrupole couplings of various elements lay typically 10% from the measured ones, and within 25% four times in five, though small ones can be far off."}, "notes": ["The gradients are for atoms at rest. Vzz is the tensor's principal value of largest size. A coupling is the size of eQVzz/h, for the isotope's tabulated quadrupole moment Q (Stone, IAEA, INDC(NDS)-0833, 2021). A site's number counts its element's sites in the structure's order.", "The remaining notes are on the crystal's structure and ground state.", "r²SCAN+rVV10 puts Cu's and Ag's filled d levels too high, so such a compound's gap is typically 0.6 to 1.1 eV too narrow, and can close."], "caution": "Some of these results are doubtful; see the notes after them.", "structure": {"cell": {"a": 10.84, "b": 4.144, "c": 13.128}, "sites": [["Ag", "4c", 0.2321, 0.25, 0.2268], ["Sr", "4c", 0.2919, 0.25, 0.5001], ["La", "4c", 0.0165, 0.25, 0.7303], ["S", "4c", 0.0418, 0.25, 0.1175], ["S", "4c", 0.2571, 0.25, 0.8388], ["S", "4c", 0.4009, 0.25, 0.0964]], "relaxed_in": "r²SCAN+rVV10", "starting_structure": "a calculated one from the Open Quantum Materials Database"}, "values": {"sites": {"Ag": {"Vzz_1e21_V_per_m2": 2.03, "asymmetry": 0.96}, "Sr": {"Vzz_1e21_V_per_m2": -1.88, "asymmetry": 0.25, "isotope": "87Sr", "quadrupole_coupling_size_MHz": 13.9, "highest_NQR_line_MHz": 2.3}, "La": {"Vzz_1e21_V_per_m2": 3.63, "asymmetry": 0.99, "isotope": "139La", "quadrupole_coupling_size_MHz": 18.1, "highest_NQR_line_MHz": 3.47}, "S1": {"Vzz_1e21_V_per_m2": 4.84, "asymmetry": 0.03, "isotope": "33S", "quadrupole_coupling_size_MHz": 8.12, "highest_NQR_line_MHz": 4.06}, "S2": {"Vzz_1e21_V_per_m2": -4.93, "asymmetry": 0.86, "isotope": "33S", "quadrupole_coupling_size_MHz": 8.28, "highest_NQR_line_MHz": 4.62}, "S3": {"Vzz_1e21_V_per_m2": 5.76, "asymmetry": 0.05, "isotope": "33S", "quadrupole_coupling_size_MHz": 9.66, "highest_NQR_line_MHz": 4.83}}}, "ground_state": {"method": "r²SCAN+rVV10", "program": "dft", "energy_above_hull_meV_per_atom": 37, "magnetic_order": "none"}, "notes_on_the_results": {"notes": ["Where the asymmetry is near 1, Vzz's sign and axis say little."]}, "run_times": {"this_property": ["r²SCAN+rVV10 single point with electric field gradients (24 atoms, 72 k-points): 17 s on 16 vCPUs (AMD EPYC)."]}}